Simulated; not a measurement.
{"series": "Loss of an alkene from X in MgX2, in the gas", "what_changes": "the ligand X", "about": "These values are gathered from the members' own records, and the series may have further members that aren't given here. A pair of members is compared in the methods that have both. The methods disagree on it if two put it in opposite orders, each by more than any stated margin, and it's otherwise too close to tell if one is within that margin. Signs are counted likewise. A percentage is null where the mean size is within the margin. Agreement between methods doesn't show that they're right.", "quantities": [{"quantity": "the reaction's enthalpy at 298 K, in kJ/mol", "methods_and_checks": ["Single points, in Gaussian bases, on PBE0-D3(BJ) structures, with shared vibrational and spin–orbit terms. CCSD(T) is in a triple-zeta basis, with MP2's correction to quadruple zeta. A member may never have been made. The check that follows covers only the members that are marked as within it. On 16 measured enthalpies of reductive elimination (of H2, CH4, SiH4 or a halogen, mostly from groups 13 and 14), ωB97M-V is off by a mean of 11 kJ/mol (3.7%), and passes the marks that were set beforehand."], "members": [{"member": "Mg(NHtBu)2 (X = NHtBu, tert-butylamido)", "ωB97M-V": 61.4, "PBE0-D3(BJ)": 69.6, "r²SCAN-D4": 62.8, "ωB97M(2)": 65.0, "CCSD(T)": 63.3}, {"member": "Mg(NEtMe)2 (X = NEtMe, ethylmethylamido)", "ωB97M-V": 85.2, "PBE0-D3(BJ)": 101.9, "r²SCAN-D4": 94.3, "ωB97M(2)": 87.3, "CCSD(T)": 82.5}, {"member": "Mg(NEt2)2 (X = NEt2, diethylamido)", "ωB97M-V": 83.8, "PBE0-D3(BJ)": 99.8, "r²SCAN-D4": 90.7, "ωB97M(2)": 86.1, "CCSD(T)": 80.8}, {"member": "Mg(NiPr2)2 (X = NiPr2, diisopropylamido)", "ωB97M-V": 78.0, "PBE0-D3(BJ)": 89.1, "r²SCAN-D4": 80.5, "ωB97M(2)": 80.7, "CCSD(T)": 77.3}, {"member": "Mg(OEt)2 (X = OEt, ethoxo)", "ωB97M-V": 51.6, "PBE0-D3(BJ)": 66.3, "r²SCAN-D4": 59.6, "ωB97M(2)": 52.8, "CCSD(T)": 48.2}, {"member": "Mg(OiPr)2 (X = OiPr, isopropoxo)", "ωB97M-V": 56.8, "PBE0-D3(BJ)": 67.3, "r²SCAN-D4": 62.6, "ωB97M(2)": 58.9, "CCSD(T)": 55.8}, {"member": "Mg(OtBu)2 (X = OtBu, tert-butoxo)", "ωB97M-V": 59.0, "PBE0-D3(BJ)": 65.0, "r²SCAN-D4": 62.4, "ωB97M(2)": 61.7, "CCSD(T)": 60.1}], "agreement": {"margin": 4.0, "all methods": {"on_each_member's_sign": {"agree": 7, "disagree": 0}, "on_each_pair's_order": {"agree": 13, "disagree": 0, "too_close_to_tell": 8}}, "PBE0-D3(BJ) against ωB97M-V": {"on_each_member's_sign": {"agree": 7, "disagree": 0}, "on_each_pair's_order": {"agree": 14, "disagree": 0, "too_close_to_tell": 7}, "mean_difference": 11.9, "mean_absolute_difference_as_percent_of_the_mean_size": 17.5, "mean_absolute_difference_in_changes_between_members_as_percent_of_their_mean_size": 29.9}, "r²SCAN-D4 against ωB97M-V": {"on_each_member's_sign": {"agree": 7, "disagree": 0}, "on_each_pair's_order": {"agree": 14, "disagree": 0, "too_close_to_tell": 7}, "mean_difference": 5.3, "mean_absolute_difference_as_percent_of_the_mean_size": 7.8, "mean_absolute_difference_in_changes_between_members_as_percent_of_their_mean_size": 21.6}, "ωB97M(2) against ωB97M-V": {"on_each_member's_sign": {"agree": 7, "disagree": 0}, "on_each_pair's_order": {"agree": 18, "disagree": 0, "too_close_to_tell": 3}, "mean_difference": 2.39, "mean_absolute_difference_as_percent_of_the_mean_size": 3.5, "mean_absolute_difference_in_changes_between_members_as_percent_of_their_mean_size": 5.2}, "CCSD(T) against ωB97M-V": {"on_each_member's_sign": {"agree": 7, "disagree": 0}, "on_each_pair's_order": {"agree": 17, "disagree": 0, "too_close_to_tell": 4}, "mean_difference": -1.11, "mean_absolute_difference_as_percent_of_the_mean_size": 2.9, "mean_absolute_difference_in_changes_between_members_as_percent_of_their_mean_size": 15.0}}}, {"quantity": "the saddle point's enthalpy over the separate reactants at 298 K, in kJ/mol", "methods_and_checks": ["Single points, in Gaussian bases, on PBE0-D3(BJ) structures, with shared vibrational and spin–orbit terms. CCSD(T) is in a triple-zeta basis, with MP2's correction to quadruple zeta. A member may never have been made. The check that follows covers only the members that are marked as within it. A check on 9 measured activation energies (of β-hydride elimination from alkyls of B, Al and Ga, and of the decay of SiH4, Si2H6 and GeH4) missed its marks, as only 5 gave a saddle in PBE0. With ωB97M-V added for such saddles, 9 of the same cases give one, and ωB97M-V is off by a mean of 10 kJ/mol (6.3%), and most on Si2H6, whose saddle lies under its products. Its changes between like molecules are 83% off, and too few are clear for a verdict."], "members": [{"member": "Mg(OEt)2 (X = OEt, ethoxo)", "ωB97M-V": 257.5, "PBE0-D3(BJ)": 251.1, "r²SCAN-D4": 245.9, "ωB97M(2)": 259.0, "CCSD(T)": 261.4}, {"member": "Mg(OiPr)2 (X = OiPr, isopropoxo)", "ωB97M-V": 259.0, "PBE0-D3(BJ)": 252.8, "r²SCAN-D4": 248.9, "ωB97M(2)": 261.7, "CCSD(T)": 263.6}, {"member": "Mg(OtBu)2 (X = OtBu, tert-butoxo)", "ωB97M-V": 261.7, "PBE0-D3(BJ)": 255.1, "r²SCAN-D4": 246.5, "ωB97M(2)": 263.4, "CCSD(T)": 267.9}], "agreement": {"margin": 4.0, "all methods": {"on_each_member's_sign": {"agree": 3, "disagree": 0}, "on_each_pair's_order": {"agree": 0, "disagree": 0, "too_close_to_tell": 3}}, "PBE0-D3(BJ) against ωB97M-V": {"on_each_member's_sign": {"agree": 3, "disagree": 0}, "on_each_pair's_order": {"agree": 0, "disagree": 0, "too_close_to_tell": 3}, "mean_difference": -6.4, "mean_absolute_difference_as_percent_of_the_mean_size": 2.5, "mean_absolute_difference_in_changes_between_members_as_percent_of_their_mean_size": null}, "r²SCAN-D4 against ωB97M-V": {"on_each_member's_sign": {"agree": 3, "disagree": 0}, "on_each_pair's_order": {"agree": 0, "disagree": 0, "too_close_to_tell": 3}, "mean_difference": -12.3, "mean_absolute_difference_as_percent_of_the_mean_size": 4.7, "mean_absolute_difference_in_changes_between_members_as_percent_of_their_mean_size": null}, "ωB97M(2) against ωB97M-V": {"on_each_member's_sign": {"agree": 3, "disagree": 0}, "on_each_pair's_order": {"agree": 1, "disagree": 0, "too_close_to_tell": 2}, "mean_difference": 1.97, "mean_absolute_difference_as_percent_of_the_mean_size": 0.8, "mean_absolute_difference_in_changes_between_members_as_percent_of_their_mean_size": null}, "CCSD(T) against ωB97M-V": {"on_each_member's_sign": {"agree": 3, "disagree": 0}, "on_each_pair's_order": {"agree": 1, "disagree": 0, "too_close_to_tell": 2}, "mean_difference": 4.9, "mean_absolute_difference_as_percent_of_the_mean_size": 1.9, "mean_absolute_difference_in_changes_between_members_as_percent_of_their_mean_size": null}}}]}